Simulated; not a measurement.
{"formula": "Y2CoSi2", "space_group": "C2/m", "property": "relaxed structure and formation energy", "method": {"name": "r²SCAN", "program": "dft", "known_error": "On magnetic metals in our tests, it missed measured formation enthalpies by 0.08 eV per atom and volumes by 2% on average. Its competing phases and elements may have used any of our builds. Put on one zero, their energies agreed within 0.13 meV per atom in nine of ten, but about one magnetic run in fifty ended in another state."}, "notes": ["A learned potential took the relaxation's first steps, and DFT finished it. No distortion of lower symmetry was looked for, except any that an order of spins or orbitals brings, so the crystal may be unstable against one.", "The hull is built from a list of measured and predicted phases of these elements, in the same method. Most of those were relaxed by a learned potential and then loosely by DFT, which in a few left the potential's cell as it was.", "In our tests the cohesive energies of 22 transition metals missed by 0.4 eV per atom on average, and a compound carries its elements' errors in proportion.", "The states at the Fermi level are averaged over about 0.1 eV.", "A label such as Y1 counts that element's sites, in the structure's order.", "The formation energy is relative to hcp Y (ferromagnetic in r²SCAN, unlike the real metal; the moments lower that metal by about 40 meV per Y atom), ferromagnetic fcc Co (lower in r²SCAN than its usual form) and diamond Si.", "Our list of phases has no other structure of this formula, so none was compared.", "The relaxed crystal is itself among the listed phases, one from the Materials Project.", "r²SCAN puts the magnetic metals Cr, Fe and Co too low in energy beside many of their compounds, so one that has been made can seem unstable, most of all where that element is among its competing phases. In our tests, the formation energies of CoSb, Co₂P, Zr₂Co, HfCo₂, FeGe, FeSi and Cr₃Si lay about 0.1 to 0.2 eV per atom above measured ones, but those of Pt's alloys with Cr or Fe (CrPt₃, FePt, FePt₃ and Fe₃Pt) lay about as far below.", "r²SCAN can give a metal moments that are too large, or that the real one lacks, and can choose the wrong order."], "structure": {"cell": {"a": 10.43, "b": 4.149, "c": 9.994, "beta": 119.15}, "sites": [["Y", "4i", 0.001, 0, 0.328], ["Y", "4i", 0.1878, 0, 0.1027], ["Co", "4i", 0.2721, 0, 0.6259], ["Si", "4i", 0.3448, 0, 0.4349], ["Si", "4i", 0.4988, 0, 0.1263]], "relaxed_in": "r²SCAN", "before_relaxation": {"source": "a calculated one from the Materials Project", "space_group": "C2/m", "cell": {"a": 10.462, "b": 4.139, "c": 10.006, "beta": 118.95}, "sites": [["Y", "4i", 0.0014, 0, 0.3291], ["Y", "4i", 0.1867, 0, 0.1072], ["Co", "4i", 0.2732, 0, 0.6243], ["Si", "4i", 0.3486, 0, 0.4338], ["Si", "4i", 0.4934, 0, 0.125]]}}, "values": {"formation_energy_eV_per_atom": -0.765, "energy_above_hull_meV_per_atom": 18, "cohesive_energy_eV_per_atom": 5.23, "band_gap_eV": 0.0, "states_at_fermi_level_per_eV_per_atom": 0.53, "unenhanced_sommerfeld_coefficient_mJ_per_K2_per_mol_of_atoms": 1.24, "density_g_per_cm3": 5.15, "volume_Å3_per_atom": 18.89, "magnetic_order": "ferromagnetic", "kind_of_order_is_decided_in_this_method": true, "net_moment_μB_per_formula_unit": 1.32, "dimensions_of_bonding": 3, "is_polar": false, "nearest_neighbours_Å": {"Co–Si": 2.33, "Y–Si": 2.88}, "neighbours": {"Y1": "7 Si at 2.88 to 3.20 Å, 4 Co (1 at 2.94, 2 at 3.01 and 1 at 3.10 Å) and 4 Y (1 at 3.45, 2 at 3.59 and 1 at 3.62 Å)", "Y2": "6 Si at 2.90 to 3.14 Å, 2 Co at 3.28 Å and 6 Y at 3.42 to 3.62 Å", "Co": "4 Si (2 at 2.33, 1 at 2.37 and 1 at 2.46 Å), 6 Y at 2.94 to 3.28 Å and 2 Co at 3.12 Å", "Si1": "3 Co (2 at 2.33 and 1 at 2.37 Å), 1 Si at 2.84 Å and 6 Y at 2.90 to 3.20 Å", "Si2": "1 Co at 2.46 Å, 1 Si at 2.54 Å (Co–Si–Si 122°) and 7 Y at 2.88 to 3.14 Å"}, "lowest_mixture_of_other_formulas": [{"formula": "YCo2Si2", "space_group": "I4/mmm", "share_of_atoms": 0.5, "formation_energy_eV_per_atom": -0.76, "structure_is_from": "the Materials Project"}, {"formula": "Y5Si3", "space_group": "P6_3/mcm", "share_of_atoms": 0.4, "formation_energy_eV_per_atom": -0.784, "structure_is_from": "the Materials Project"}, {"formula": "YSi", "space_group": "Cmcm", "share_of_atoms": 0.1, "formation_energy_eV_per_atom": -0.9, "structure_is_from": "the Materials Project"}], "energy_above_that_mixture_meV_per_atom": 18}, "run_times": {"relaxation_and_ground_state": ["r²SCAN single point (10 atoms, 72 k-points, spin-polarised): 14 s on 4 vCPUs (Intel Xeon 6975P-C).", "r²SCAN single point (10 atoms, 480 k-points, spin-polarised): 15 s on 16 vCPUs (AMD EPYC).", "r²SCAN relaxation (10 atoms, 225 k-points, spin-polarised, 6 steps): 4 s on one H100 GPU.", "r²SCAN single point (10 atoms, 288 k-points, light settings): 18 s on 4 vCPUs (AMD EPYC).", "r²SCAN single point, 22 runs (spin-polarised): from 11 s (10 atoms, 300 k-points, light settings) to 89 s (40 atoms, 144 k-points) on 16 vCPUs (AMD EPYC), summing to 11 min.", "r²SCAN relaxation, 3 runs (spin-polarised): from 29 s (20 atoms, 108 k-points, 5 steps) to 76 s (40 atoms, 60 k-points, 6 steps) on 16 vCPUs (AMD EPYC), summing to 2.4 min.", "r²SCAN single point with band energies (10 atoms, 576 k-points, bands at 386 k-points, spin-polarised): 34 s on 16 vCPUs (AMD EPYC).", "Together these used 3.9 vCPU-hours and 4 s of an H100."]}}